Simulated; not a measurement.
{"formula": "TaPd6Au5", "space_group": "Cmmm", "property": "plasma frequency and Fermi velocity", "method": {"name": "r²SCAN", "program": "The DFT code and BoltzTraP2 26.3.1", "known_error": "In our tests on 28 metals, its plasma frequencies missed the measured ones by 13% in the median and were mostly too high, most of all in the magnets Fe and FeSn, at 1.7 and 2.6 times the measured."}, "notes": ["BoltzTraP2 interpolated the bands from 1254 irreducible k-points. The sums over the Fermi surface are at 300 K, without spin–orbit coupling. The plasma frequency is Drude's, unscreened. All electrons are taken to have one mean free path λ, which isn't calculated. Correlations that make electrons heavier are left out."], "values": {"plasma_frequency_eV": 4.22, "rms_fermi_velocity_1e5_m_per_s": 6.29, "resistivity_times_mean_free_path_1e-16_ohm_m2": 18.7, "lowest_plasma_frequency_eV": 3.88, "highest_plasma_frequency_eV": 4.81, "resistivity_times_mean_free_path_along_best_axis_1e-16_ohm_m2": 15.1, "resistivity_times_mean_free_path_along_worst_axis_1e-16_ohm_m2": 21.4}, "structure": {"cell": {"a": 4.064, "b": 12.215, "c": 7.768}, "sites": [["Ta", "2a", 0, 0, 0], ["Pd", "4l", 0, 0.5, 0.2365], ["Pd", "8n", 0, 0.1616, 0.2437], ["Au", "2d", 0, 0, 0.5], ["Au", "4i", 0, 0.334, 0], ["Au", "4j", 0, 0.3338, 0.5]], "relaxed_in": "r²SCAN", "starting_structure": "a calculated one from the Alexandria database"}, "ground_state": {"method": "r²SCAN", "program": "dft", "energy_above_hull_meV_per_atom": 0, "magnetic_order": "none"}, "notes_on_the_results": {"notes": ["The plasma frequency is 4.81 eV along a, 3.90 along c and 3.88 along b, with a root mean square of 4.22. On their own k-mesh, these sums have 0.28 states per eV and atom at the Fermi level.", "The resistivity times λ is 15.1 × 10⁻¹⁶ Ω m² along a, 21.2 along b and 21.4 along c, with a harmonic mean of 18.7."]}, "run_times": {"this_property": ["r²SCAN single point with band energies, 8 runs (12 atoms, 240 k-points): from 11 s (bands at 81 k-points) to 35 s (bands at 484 k-points) on 16 vCPUs (AMD EPYC), summing to 3.5 min.", "BoltzTraP2, band interpolation and Boltzmann transport, 4 runs (12 atoms): from 5 s (6 bands, 81 irreducible k-points) to 11 s (7 bands, 1,254 irreducible k-points) on 4 vCPUs (Intel Xeon), summing to 26 s.", "Together these used 59 vCPU-minutes."]}}